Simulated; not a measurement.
{"formula": "SrBiFeO4", "space_group": "P2_1/m", "property": "electric field gradients and quadrupole couplings", "method": {"name": "r²SCAN+U (U = 2.5 eV on Fe)", "program": "dft", "known_error": "In our tests on 74 crystals, none a known magnet or with a U, 83 quadrupole couplings lay typically 10% from the measured ones, but small ones can be far off, and in four salts with nearly degenerate d orbitals Fe's Mössbauer splittings were mostly 1.6 to 3 times too large."}, "notes": ["The gradients are for atoms at rest. Vzz is the tensor's principal value of largest size. A coupling is the size of eQVzz/h, for the isotope's tabulated quadrupole moment Q (Stone, IAEA, INDC(NDS)-0833, 2021, and for Bi arXiv:2503.19488). A site's number counts its element's sites in the structure's order. The gradients are calculated with harder PAW data than usual, which can change the gradients at elements other than Bi by about a tenth.", "Spin–orbit coupling is left out, which can move the gradients at and beside Bi. In our tests it moved some heavy elements' by next to nothing, and Bi's in Bi₂Se₃ by over half.", "The gradients are those of the magnetic state, whose order, uneven filling of the orbitals or slight distortion can give a site a gradient or an asymmetry that the structure's symmetry forbids. Where it makes a site's atoms differ, the largest is given. An NQR line leaves out the hyperfine field of that order, which would split it.", "The remaining notes are on the crystal's structure and ground state.", "In our tests on oxides, the gap in r²SCAN with a U missed measured ones by 0.5 eV on average, and was about as often too wide as too narrow.", "With spin–orbit coupling a gap in r²SCAN+U is usually too narrow, so it needn't be nearer the real one than the gap without.", "r²SCAN+U can choose the wrong magnetic order, or give one to a crystal that really has none."], "values": {"sites": {"Sr": {"Vzz_1e21_V_per_m2": -7.48, "asymmetry": 0.64, "isotope": "87Sr", "quadrupole_coupling_size_MHz": 55.2, "highest_NQR_line_MHz": 8.89}, "Bi": {"Vzz_1e21_V_per_m2": -55.6, "asymmetry": 0.07, "Vzz_axis": "at 36° to its shortest bond (to O)", "isotope": "209Bi", "quadrupole_coupling_size_MHz": 567, "highest_NQR_line_MHz": 94.5}, "Fe": {"Vzz_1e21_V_per_m2": -6.08, "asymmetry": 0.24}, "O1": {"Vzz_1e21_V_per_m2": 0.6, "asymmetry": 0.57, "isotope": "17O", "quadrupole_coupling_size_MHz": 0.372, "highest_NQR_line_MHz": 0.106}, "O2": {"Vzz_1e21_V_per_m2": 6.85, "asymmetry": 0.6, "isotope": "17O", "quadrupole_coupling_size_MHz": 4.24, "highest_NQR_line_MHz": 1.2}, "O3": {"Vzz_1e21_V_per_m2": 5.28, "asymmetry": 0.66, "isotope": "17O", "quadrupole_coupling_size_MHz": 3.27, "highest_NQR_line_MHz": 0.915}}}, "structure": {"cell": {"a": 6.15, "b": 5.893, "c": 7.201, "beta": 114.79}, "sites": [["Sr", "2e", 0.2186, 0.25, 0.4676], ["Bi", "2e", 0.3284, 0.25, 0.0424], ["Fe", "2e", 0.784, 0.25, 0.7933], ["O", "2e", -0.016, 0.25, 0.6635], ["O", "2e", 0.0016, 0.25, 0.0739], ["O", "4f", 0.4361, 0.504, 0.2728]], "relaxed_in": "r²SCAN+U (U = 2.5 eV on Fe)", "starting_structure": "a calculated one from the Alexandria database"}, "ground_state": {"method": "r²SCAN+U", "program": "dft", "energy_above_hull_meV_per_atom": 107, "magnetic_order": "antiferromagnetic"}, "notes_on_the_results": {"notes": ["By Löwdin's projections, Bi's p orbital along the axis of Vzz holds 0.72 electrons, and the two across it 0.54 each on average. These counts move charge from anions to cations, so they compare only between sites with like neighbours, and to about 0.03 electron. In our tests an imbalance of under 0.2 electron followed the gradient poorly."]}, "run_times": {"this_property": ["r²SCAN+U single point with electric field gradients (28 atoms, 80 k-points, spin-polarised, 800 eV cutoff): 98 s on 16 vCPUs (AMD EPYC).", "r²SCAN+U single point (28 atoms, 80 k-points, spin-polarised): 43 s on 16 vCPUs (AMD EPYC).", "Together these used 38 vCPU-minutes."]}}